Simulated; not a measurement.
{"material": "amorphous SiO₂/largely crystalline HfO₂ with an oxide layer of Zr", "family": "dipole layers between amorphous silica and largely crystalline hafnia", "design": {"dopant": "Zr", "codopant": null, "share": 50}, "added_cations_1e14_per_cm2": {"Zr": 7.26}, "method": "Learned potentials made this structure. NEP89 quenched the two films, and PET-MAD relaxed them, and then, with every mass set to 25 u, melted the middle of the stack at 5000 K, held it at 3200 K for 4.5 ps, cooled it to 1400 K in 9 ps and then to 100 K, and relaxed it. r²SCAN at 500 eV (PAW, Γ point, dipole correction) then relaxed it for up to 12 steps, towards 0.12 eV/Å. Atoms tagged 0 stayed where the potentials put them, and those tagged 2 moved as one body. The undoped stacks' and crystalline oxides' values were calculated beforehand in the DFT code, with the same PAW files. A threshold shift is the vacuum step of a blank, which is the same stack with a layer of HfO₂, less this stack's.", "check_against_measurements": "This method missed its check: for six elements, differences between mean shifts were 0.32 V off, where 0.25 was allowed and predicting no change gives 0.44. That supports a large change's direction, and not its size. The other quantities are unchecked. No measured shift was compared for Zr.", "limits": "There is no silicon channel, gate metal or fixed charge, and the layer was put at the interface by hand. The potentials have no explicit long-range electrostatics. PET-MAD's energies favour large dipoles more than r²SCAN's do, so it probably exaggerates differences between layers. The slab's free faces can set its gap. The melt's height is fixed by an assumed volume for each oxide, which the added thickness mostly repeats.", "note": "This is one small glass. Its step scatters from glass to glass by 0.6 to 1.2 V, depending on the layer, so only the mean of many is a prediction. A state's shares are as the DFT code divides it among the atoms, and another division would give other shares.", "zero_of_the_shifts": "The blank only adds HfO₂ to HfO₂, which should shift nothing, yet its vacuum step lies 0.26 ± 0.05 V from that of the stack with no layer, for an unknown cause. So the zero of these shifts is unsure by about that much, and those from the blank were mostly more negative than the measured ones. This layer's mean shift is negative from the blank and positive from the stack with no layer, so the calculation doesn't show which way it moves a threshold.", "threshold_shift_of_all_cells_V": {"mean": -0.075, "standard_error": 0.065, "cells": 125, "mean_from_the_stack_with_no_layer": 0.199}, "r2SCAN": {"vacuum_step_hafnia_less_silica_eV": -1.017, "slab_gap_eV": 4.275, "highest_filled_state_shares": {"O": 0.93, "Si": 0.0, "Hf": 0.06, "Zr": 0.0}, "lowest_empty_state_shares": {"O": 0.32, "Si": 0.01, "Hf": 0.08, "Zr": 0.58}, "threshold_shift_V": 0.269, "largest_force_left_eV_per_angstrom": 0.115, "dopants": {"Zr": {"effective_coordination_number": 5.12, "oxygen_bond_angstrom": 2.073, "share_of_its_oxygens_on_Si": 0.39, "share_of_its_oxygens_on_Hf": 0.52}}, "Si_O_Si_bridges": 41, "oxygens_on_one_Si": 14, "O_O_bonds": 0}, "structure_from_the_learned_potentials": {"cell_angstrom": [10.5, 10.5, 29.0], "elements": "O Si Si O Si Si O O O O O O O O Si Si O Si O O Si O Si O O O O O O O O O Si Si Si Si O Si O O O O O O O O O Si Si Si O O Si O Si Si Si O O Si O Si O O O O O O O O Si O O O O Hf O Hf Hf O O Hf O O Hf O O O O O O O O O Hf O O O O Hf Hf O Hf Hf Hf O O Hf O Hf O O Hf Hf Hf O Hf O Hf Hf O Hf O O O O O O O O O O O O Hf O O Hf O O Hf Hf O O O O O O Zr Zr O O Zr O O O Zr O Zr O O Zr O O Zr O Zr O", "tags": "001111010100100111101010100001111000001110011111100001000101111000001001212112212111211222221112121212211222212222211212111111122121111222211212111111111111111111111111", "positions_angstrom": [[3.792, 8.636, 7.631], [7.759, 6.128, 5.898], [9.813, 1.029, 9.357], [6.388, 5.759, 10.987], [10.5, 8.731, 8.882], [1.817, 9.129, 13.833], [2.529, 9.743, 5.702], [0.845, 5.204, 11.883], [0.84, 8.974, 7.505], [9.71, 7.327, 8.998], [9.82, 1.981, 8.034], [0.315, 0.647, 6.014], [0.985, 8.859, 10.186], [5.934, 2.507, 5.608], [5.158, 8.145, 8.372], [2.29, 0.35, 16.392], [0.042, 2.665, 12.601], [3.12, 1.346, 9.053], [1.551, 1.771, 16.586], [5.305, 6.587, 7.99], [1.661, 10.195, 10.838], [7.894, 6.068, 7.509], [3.694, 5.164, 13.117], [7.062, 10.428, 5.562], [6.357, 0.702, 10.316], [6.581, 5.103, 5.45], [7.075, 1.338, 7.76], [5.059, 8.904, 5.325], [7.426, 7.683, 5.489], [5.026, 7.934, 10.017], [4.074, 6.436, 12.106], [3.925, 0.505, 16.302], [7.315, 4.377, 10.539], [0.003, 4.905, 6.037], [1.467, 10.311, 6.787], [2.9, 5.617, 5.831], [6.392, 8.9, 7.63], [5.436, 4.038, 5.915], [3.119, 3.821, 12.434], [4.101, 5.326, 9.832], [8.693, 1.617, 10.341], [0.161, 3.307, 5.884], [8.515, 2.015, 5.711], [6.469, 3.229, 9.719], [2.548, 5.706, 14.158], [1.869, 10.023, 12.431], [3.07, 0.125, 10.169], [7.7, 0.69, 11.28], [6.113, 1.71, 9.04], [7.073, 1.446, 6.141], [10.377, 5.223, 7.636], [4.625, 1.343, 8.339], [3.629, 8.592, 5.995], [8.596, 4.94, 9.691], [6.535, 8.962, 5.991], [9.963, 1.967, 6.414], [4.356, 5.309, 8.255], [0.635, 0.942, 10.375], [9.2, 5.596, 5.316], [5.412, 1.167, 16.315], [2.597, 2.698, 9.77], [4.894, 6.445, 10.724], [9.489, 10.005, 8.901], [1.372, 5.433, 5.363], [4.016, 4.548, 5.244], [2.956, 5.472, 7.457], [5.168, 4.098, 7.531], [2.117, 0.875, 7.86], [7.614, 1.405, 12.718], [3.246, 7.139, 5.423], [9.157, 5.873, 8.489], [6.35, 4.12, 17.835], [4.222, 7.464, 23.756], [1.594, 10.189, 15.068], [0.724, 10.278, 23.711], [5.741, 0.308, 19.661], [4.121, 9.176, 20.085], [0.724, 3.658, 22.221], [4.224, 8.91, 22.234], [9.071, 1.875, 15.384], [5.976, 5.073, 21.739], [2.446, 5.14, 19.492], [6.349, 6.765, 18.726], [6.476, 0.077, 15.632], [4.223, 3.657, 22.223], [9.394, 3.839, 18.017], [0.054, 4.388, 14.938], [5.975, 10.323, 21.75], [0.723, 5.024, 23.696], [7.721, 10.277, 23.71], [7.726, 5.025, 23.696], [2.474, 5.072, 21.74], [7.738, 4.119, 20.052], [9.27, 6.735, 18.481], [9.523, 0.136, 19.611], [7.721, 2.22, 23.752], [7.615, 4.229, 14.615], [7.721, 7.464, 23.755], [0.855, 6.417, 19.705], [5.972, 6.32, 23.326], [7.813, 8.113, 18.398], [4.221, 2.218, 23.754], [0.724, 8.912, 22.236], [8.564, 0.074, 16.183], [5.726, 4.5, 15.895], [2.474, 2.543, 21.939], [9.474, 7.797, 21.944], [7.723, 8.911, 22.235], [9.472, 10.324, 21.754], [5.758, 5.007, 19.64], [5.972, 7.797, 21.943], [2.472, 10.324, 21.752], [9.472, 6.318, 23.326], [9.472, 1.076, 23.335], [2.473, 6.319, 23.326], [7.593, 1.324, 19.96], [9.75, 5.085, 19.633], [0.723, 2.22, 23.751], [7.72, 2.677, 18.466], [5.972, 1.072, 23.333], [5.392, 2.566, 15.567], [6.159, 8.367, 15.317], [0.661, 1.251, 19.692], [4.0, 1.18, 19.555], [0.805, 3.943, 20.156], [4.181, 6.304, 19.84], [9.023, 6.478, 13.198], [9.472, 2.545, 21.941], [4.227, 10.276, 23.708], [2.051, 9.9, 17.734], [4.224, 5.023, 23.696], [4.081, 5.337, 16.481], [1.658, 4.503, 17.7], [9.579, 9.358, 17.897], [4.549, 7.87, 18.615], [9.474, 5.072, 21.739], [5.971, 2.544, 21.94], [7.722, 3.659, 22.222], [2.474, 7.798, 21.944], [4.167, 3.866, 20.045], [2.291, 0.187, 19.682], [2.473, 1.074, 23.334], [7.982, 9.117, 20.11], [0.723, 7.464, 23.755], [0.562, 8.086, 13.473], [7.801, 4.089, 12.052], [0.925, 7.217, 16.235], [2.666, 7.206, 18.091], [0.42, 3.404, 16.676], [8.899, 8.588, 13.048], [6.117, 1.428, 17.8], [8.35, 9.712, 11.504], [0.469, 5.911, 13.677], [9.179, 9.785, 14.494], [7.759, 8.533, 16.409], [5.125, 4.865, 13.795], [1.48, 3.372, 11.444], [0.709, 9.16, 20.012], [8.788, 2.767, 13.612], [3.098, 8.284, 14.317], [6.924, 8.012, 13.441], [2.905, 6.904, 15.944], [4.576, 8.06, 16.515], [6.035, 9.337, 18.357], [7.104, 5.73, 13.41], [6.5, 6.384, 15.354], [0.66, 7.856, 18.193], [8.991, 1.222, 17.858]]}, "structure_after_r2SCAN": {"cell_angstrom": [10.5, 10.5, 29.0], "elements": "O Si Si O Si Si O O O O O O O O Si Si O Si O O Si O Si O O O O O O O O O Si Si Si Si O Si O O O O O O O O O Si Si Si O O Si O Si Si Si O O Si O Si O O O O O O O O Si O O O O Hf O Hf Hf O O Hf O O Hf O O O O O O O O O Hf O O O O Hf Hf O Hf Hf Hf O O Hf O Hf O O Hf Hf Hf O Hf O Hf Hf O Hf O O O O O O O O O O O O Hf O O Hf O O Hf Hf O O O O O O Zr Zr O O Zr O O O Zr O Zr O O Zr O O Zr O Zr O", "tags": "001111010100100111101010100001111000001110011111100001000101111000001001212112212111211222221112121212211222212222211212111111122121111222211212111111111111111111111111", "positions_angstrom": [[3.792, 8.636, 7.631], [7.759, 6.128, 5.898], [9.788, 1.003, 9.33], [6.396, 5.744, 10.912], [10.488, 8.724, 8.862], [1.798, 9.003, 13.624], [2.529, 9.743, 5.702], [0.759, 5.156, 11.847], [0.84, 8.974, 7.505], [9.696, 7.324, 9.001], [9.82, 1.981, 8.034], [0.315, 0.647, 6.014], [1.004, 8.848, 10.13], [5.934, 2.507, 5.608], [5.158, 8.145, 8.372], [2.208, 0.185, 16.152], [0.0, 2.55, 12.47], [3.121, 1.376, 9.023], [1.488, 1.603, 16.379], [5.305, 6.587, 7.99], [1.678, 10.194, 10.755], [7.894, 6.068, 7.509], [3.661, 5.016, 12.95], [7.062, 10.428, 5.562], [6.329, 0.682, 10.292], [6.581, 5.103, 5.45], [7.075, 1.338, 7.76], [5.059, 8.904, 5.325], [7.426, 7.683, 5.489], [5.029, 7.936, 10.013], [4.082, 6.377, 12.069], [3.832, 0.336, 16.006], [7.31, 4.351, 10.479], [0.003, 4.905, 6.037], [1.467, 10.311, 6.787], [2.9, 5.617, 5.831], [6.392, 8.9, 7.63], [5.436, 4.038, 5.915], [3.057, 3.708, 12.245], [4.095, 5.315, 9.821], [8.667, 1.598, 10.298], [0.161, 3.307, 5.884], [8.515, 2.015, 5.711], [6.453, 3.217, 9.68], [2.517, 5.524, 14.006], [1.922, 9.997, 12.324], [3.088, 0.156, 10.128], [7.68, 0.665, 11.239], [6.103, 1.696, 9.029], [7.073, 1.446, 6.141], [10.377, 5.223, 7.636], [4.625, 1.343, 8.339], [3.629, 8.592, 5.995], [8.61, 4.909, 9.663], [6.535, 8.962, 5.991], [9.963, 1.967, 6.414], [4.356, 5.309, 8.255], [0.628, 0.917, 10.308], [9.2, 5.596, 5.316], [5.291, 1.043, 15.982], [2.562, 2.737, 9.658], [4.898, 6.437, 10.692], [9.465, 9.987, 8.859], [1.372, 5.433, 5.363], [4.016, 4.548, 5.244], [2.956, 5.472, 7.457], [5.168, 4.098, 7.531], [2.117, 0.875, 7.86], [7.596, 1.37, 12.67], [3.246, 7.139, 5.423], [9.157, 5.873, 8.489], [6.26, 3.913, 17.546], [4.082, 7.297, 23.408], [1.501, 10.009, 14.866], [0.584, 10.111, 23.363], [5.609, 0.151, 19.327], [3.981, 9.04, 19.758], [0.584, 3.492, 21.873], [4.084, 8.743, 21.886], [8.987, 1.806, 15.239], [5.836, 4.906, 21.392], [2.315, 4.991, 19.146], [6.228, 6.587, 18.4], [6.331, -0.014, 15.233], [4.083, 3.491, 21.876], [9.261, 3.659, 17.726], [-0.116, 4.196, 14.691], [5.835, 10.156, 21.402], [0.583, 4.857, 23.348], [7.581, 10.111, 23.363], [7.586, 4.858, 23.348], [2.334, 4.905, 21.392], [7.604, 3.954, 19.735], [9.15, 6.552, 18.092], [9.417, -0.077, 19.291], [7.581, 2.053, 23.404], [7.536, 4.229, 14.546], [7.581, 7.298, 23.407], [0.708, 6.267, 19.385], [5.832, 6.153, 22.978], [7.679, 7.93, 18.022], [4.081, 2.051, 23.406], [0.584, 8.745, 21.889], [8.416, -0.056, 15.925], [5.644, 4.357, 15.652], [2.334, 2.377, 21.591], [9.334, 7.63, 21.597], [7.583, 8.744, 21.887], [9.332, 10.157, 21.407], [5.616, 4.839, 19.301], [5.832, 7.63, 21.596], [2.332, 10.158, 21.404], [9.332, 6.152, 22.978], [9.332, 0.91, 22.988], [2.333, 6.153, 22.978], [7.453, 1.142, 19.663], [9.62, 4.93, 19.299], [0.583, 2.053, 23.403], [7.617, 2.497, 18.185], [5.832, 0.906, 22.985], [5.208, 2.457, 15.278], [5.912, 8.346, 14.97], [0.536, 1.063, 19.413], [3.876, 1.031, 19.158], [0.669, 3.79, 19.808], [4.05, 6.149, 19.54], [8.971, 6.416, 13.163], [9.332, 2.378, 21.593], [4.087, 10.109, 23.36], [1.962, 9.702, 17.453], [4.084, 4.857, 23.349], [4.041, 5.222, 16.391], [1.476, 4.373, 17.368], [9.448, 9.161, 17.522], [4.429, 7.707, 18.329], [9.334, 4.905, 21.391], [5.831, 2.378, 21.592], [7.582, 3.492, 21.874], [2.334, 7.631, 21.596], [4.018, 3.709, 19.688], [2.182, 0.033, 19.361], [2.333, 0.908, 22.986], [7.886, 8.897, 19.753], [0.583, 7.297, 23.407], [0.531, 8.018, 13.208], [7.785, 4.051, 11.982], [0.828, 6.957, 15.828], [2.513, 7.035, 17.808], [0.268, 3.179, 16.405], [8.887, 8.51, 12.884], [6.058, 1.231, 17.441], [8.333, 9.682, 11.383], [0.404, 5.868, 13.664], [9.194, 9.723, 14.302], [7.536, 8.446, 16.061], [5.09, 4.637, 13.573], [1.372, 3.347, 11.317], [0.564, 8.973, 19.653], [8.783, 2.786, 13.51], [3.085, 8.147, 14.078], [6.874, 7.944, 13.194], [2.861, 6.724, 15.721], [4.425, 7.978, 16.28], [5.923, 9.162, 18.068], [7.029, 5.714, 13.277], [6.206, 6.354, 15.069], [0.516, 7.666, 17.862], [8.906, 1.035, 17.599]]}, "run_times": ["melt and quench of 2 cells with the learned potential PET-MAD, 64 runs (168 atoms): 2,068 to 5,684 s each on 4 vCPUs (AMD EPYC, Intel Xeon).", "r²SCAN relaxation, 127 runs (168 atoms): 86 to 1,013 s each on 16 vCPUs (AMD EPYC, Intel Xeon).", "HSE06 single point, 4 runs (168 atoms): 453 to 601 s each on 16 vCPUs (AMD EPYC)."]}